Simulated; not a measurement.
{"film": "amorphous In–Ga–Zn oxide (In:Ga:Zn = 1:4:1)", "defect": "one H in an oxygen vacancy", "method": "Plane-wave PAW DFT in VASP 6.6.1, with the potentials In_d, Ga_d_GW, Zn, O and H, at 450 eV, in a periodic amorphous cell of about 72 metal atoms, made self-consistent at the one k-point (¼, ¼, ¼). Each run begins with a rough one in PBEsol, which in a charged cell gives a BRMIX warning, as it starts from neutral atoms. Every run is a single point at a structure that r²SCAN relaxed in our DFT code, in a cell that a learned potential had quenched. A defect's structure is a minimum from a search about one site. It needn't be the lowest there, nor its charge the stable one. The cell has one defect for about 100 O, and a uniform background cancels any charge. Its O are matched to the perfect film's by the least movement, which also names any vacant site, and a distance from the defect is from the nearest of that site and its H. r²SCAN and LAK are meta-GGAs, and HSE06 is a screened hybrid. A quadrupole coupling, as NMR sees it, is C_Q = eQV_zz/h, where V_zz is the largest principal value in size of the electric field gradient at the nucleus, with the atoms at rest and no spin. η is that tensor's asymmetry, from 0 to 1, and near 1 the sign of C_Q means little. Q is 2.85783 for ²H, −25.58 for ¹⁷O, 772 for ¹¹⁵In, 107 for ⁷¹Ga and 122 for ⁶⁷Zn, in mb (Pyykkö, Mol. Phys. 116, 1328, 2018), the last good to 8%. The cores are frozen, so their polarisation is left out. The atoms described are any H, any hydroxyl's O, the nearest metal to any H on metal and, where electrons are trapped, the nearby metal or pair of metals whose spheres gain most s electrons in r²SCAN. Beside an H, those must also match the metals that hold the electrons in our DFT code. If that leaves no O or no metal, the most changed one is added, which is that within 4 Å whose 1s level the defect moves most, up or down. In, Ga and Zn count as bonded to O within 2.65, 2.35 and 2.5 Å, and to H within 2.45, 2.2 and 2.25, and H to O within 1.3.", "film's_making": "The film is modelled by 8 cubic, periodic and stoichiometric cells of 174 atoms, with no surface and no hydrogen of their own. A learned potential cooled each from a melt, at 10 K/ps from 1,900 to 700 K, at no pressure. r²SCAN relaxed the cells to zero pressure, though a cube keeps a shear stress of about 1 GPa, and aged them: it put a vacancy (neutral, and +2) or a proton at each O, or a hydride beside each metal atom, relaxed, undid that and relaxed again, and kept any form that was over 0.04 eV lower with no O–O or metal–metal bond. A wider search can still find lower ones. A sputtered or ALD film isn't made so, and its structure may differ.", "known_errors": "Against PySCF's r²SCAN with all electrons in 11 small molecules, the gradients at In, Ga and Zn were on average 10 to 12% too small with the usual potentials, and 2 to 4% with semicore ones, which free the next s and p shells. With either they were about 4% too small at O, and 3% too large at H. In four cells of amorphous InGaZnO₄, semicore potentials raised In's by 10%, Ga's by 9% and Zn's by 4%. No value here is corrected for that. In five defects' cells with the usual potentials, a cutoff of 600 eV or four k-points moved an element's in r²SCAN by under 1% on average. No larger cell was tried, and no second code has repeated a film.", "lab_check": "Against seven measured couplings of Zn, Ga and O in crystalline oxides and hydroxides, r²SCAN's median miss was 20%, which misses our bar of 15%, LAK's 20% and HSE06's 18%. r²SCAN's were 20 to 26% too small at three Ga, 43% at the one Zn, and up to 17% too large at three O. With semicore potentials, which we tried afterwards, its median miss was 18%. We found none at In or H, or in a film.", "series": "Quadrupole couplings: single H atoms in oxygen vacancies in amorphous In–Ga–Zn oxide (In:Ga:Zn = 1:4:1)", "cell": {"name": "cell 5, site 85", "atoms_with_no_defect": "In12 Ga48 Zn12 O102", "side_Å": 12.86, "film's_density_g/cm³": 5.53}, "charge": "+1", "hydrogen_is": "H on metal", "metals_about_the_vacant_site_in_the_perfect_film": "InGa2", "atoms_within_4_Å_of_the_defect_or_described_below,_by_their_numbers_in_this_cell,_xyz_in_Å": "the vacant site: -0.40 0.21 0.35; H 173: 0.00 0.00 0.00; Ga 18: 1.54 -0.41 0.05; In 2: -2.36 -1.38 0.39; Ga 16: -0.71 2.41 1.64; O 113: 0.85 2.57 0.73; O 99: 1.52 -2.19 0.76; O 83: 1.68 -1.44 -1.71; O 156: -2.61 -0.20 2.05; O 148: -2.78 0.13 -1.20; O 133: -0.60 1.25 3.03; O 78: 2.26 0.10 1.87; O 93: -2.40 2.42 0.79; O 82: 2.79 1.03 -0.56; Ga 39: -2.75 1.96 -0.93; O 88: -1.15 -2.81 1.29; O 117: 1.09 1.23 -2.90; O 118: 0.16 -1.15 3.36; Ga 45: 0.41 -2.54 2.20; Ga 25: 1.13 0.63 3.34; Ga 49: -1.56 -0.43 3.52; In 4: 0.53 -0.81 -3.34; Ga 56: 1.37 -3.18 -0.79; Ga 34: 2.27 2.17 -1.91; O 87: -1.65 2.59 -2.24; O 168: -1.38 -1.62 -3.10; Zn 64: -3.66 1.35 2.09", "nuclei": [{"nucleus": "²H of atom 173", "is": "an H on metal", "neighbours_(and_how_many_O_each_metal_has)": "Ga at 1.60 Å (4 O); nearest O at 2.78 and 2.80 Å", "C_Q_MHz": {"r²SCAN": 0.068, "LAK": 0.071, "HSE06": 0.069}, "η": {"r²SCAN": 0.03, "LAK": 0.02, "HSE06": 0.03}}, {"nucleus": "¹⁷O of atom 148", "is": "the most changed O within 4 Å", "neighbours_(and_how_many_O_each_metal_has)": "Ga at 1.85 Å (4 O), Ga at 1.86 Å (4 O), In at 2.23 Å (5 O)", "from_the_defect_Å": 2.84, "in_the_perfect_film": "Ga at 1.83 Å (4 O), Ga at 1.84 Å (4 O), In at 2.27 Å (6 O)", "moved_from_there_Å": 0.16, "in_the_perfect_film_in_r²SCAN": {"C_Q_MHz": 5.43, "η": 0.39}, "C_Q_MHz": {"r²SCAN": 5.96, "LAK": 5.49, "HSE06": 6.21}, "η": {"r²SCAN": 0.21, "LAK": 0.24, "HSE06": 0.19}}, {"nucleus": "⁷¹Ga of atom 18", "is": "the nearest metal to an H on metal", "neighbours": "O at 1.92, 2.00, 2.02 and 2.04 Å; H at 1.60 Å; nearest metal Ga at 2.91 Å", "from_the_defect_Å": 1.6, "in_the_perfect_film": "O at 1.87, 1.94, 1.98, 2.00 and 2.05 Å; nearest metal Ga at 2.92 Å", "moved_from_there_Å": 0.21, "in_the_perfect_film_in_r²SCAN": {"C_Q_MHz": -5.2, "η": 0.92}, "C_Q_MHz": {"r²SCAN": -11.3, "LAK": -11.0, "HSE06": -11.7}, "η": {"r²SCAN": 0.88, "LAK": 0.9, "HSE06": 0.87}}], "other_atoms_within_4_Å": {"columns": "the atom (and its neighbours), its distance from the defect in Å, C_Q in MHz in the perfect film in r²SCAN, the same here in r²SCAN, LAK and HSE06, and η here in r²SCAN", "rows": ["In 2 (5 O, was 6 O) 2.52 162 280 278 297 0.66", "Ga 16 (4 O, was 5 O) 2.58 20.0 14.6 14.6 15.3 0.76", "O 113 (InGa2) 2.71 -4.48 -4.57 -4.35 -4.71 0.68", "O 99 (Ga3) 2.78 4.06 4.12 3.83 4.30 0.39", "O 83 (In2Ga2, was InGa2) 2.80 3.23 2.25 2.09 2.37 0.57", "O 156 (InGaZn) 2.82 5.32 6.32 5.99 6.45 0.52", "O 133 (Ga3) 2.89 4.79 4.92 4.59 5.09 0.56", "O 78 (InGa3) 2.93 3.47 3.13 3.07 3.09 0.82", "O 93 (Ga2Zn) 3.02 4.43 4.71 4.50 4.84 0.62", "O 82 (InGa3) 3.03 2.86 2.53 2.42 2.63 0.44", "Ga 39 (4 O) 3.20 11.3 -10.4 -10.4 -10.9 0.87", "O 88 (InGaZn) 3.25 5.32 5.60 5.24 5.78 0.43", "O 117 (InGaZn) 3.33 -3.72 -4.07 -3.82 -4.25 0.77", "O 118 (Ga3) 3.35 4.25 4.40 4.11 4.55 0.80", "Ga 45 (4 O) 3.38 13.1 13.9 13.8 14.3 0.03", "Ga 25 (5 O) 3.39 4.6 3.0 2.9 3.2 0.26", "Ga 49 (5 O) 3.44 16.5 -15.2 -15.3 -15.9 0.91", "In 4 (5 O) 3.48 -201 -158 -157 -167 0.80", "Ga 56 (5 O) 3.56 13.7 13.6 13.8 14.1 0.78", "Ga 34 (4 O) 3.68 19.0 20.2 20.2 21.0 0.66", "O 87 (InGa2) 3.74 5.72 5.66 5.24 5.89 0.16", "O 168 (InGa2) 3.76 5.17 5.29 4.87 5.55 0.05", "Zn 64 (4 O) 3.88 25.9 28.6 29.2 29.1 0.47"]}, "run_times": ["r²SCAN ground state, with core levels and field gradients, in VASP, 2 runs (174 atoms): 490 to 790 s each on 16 vCPUs (AMD EPYC, Intel Xeon).", "LAK ground state, with core levels and field gradients, in VASP (174 atoms): 718 s on 16 vCPUs (AMD EPYC).", "HSE06 ground state, with core levels and field gradients, in VASP (174 atoms): 2,962 s on 16 vCPUs (Intel Xeon)."]}